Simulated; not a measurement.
{"formula": "CdS", "space_group": "F-43m", "property": "a dopant's or impurity's charge states, levels and formation energy", "of": {"defect": "interstitial Ru"}, "series": ["Guests between the atoms in CdS (F-43m)", "Ru between the atoms in different crystals"], "results": {"r²SCAN": {"method": {"name": "r²SCAN supercell at one k-point, searched from several starting structures in PBEsol, with more supplied afterwards, corrected for its size, and set against HSE06's band edges, with the energies of the states that are stable or nearly so from a larger supercell of 128 atoms", "program": "VASP 6.6.1 for the supercells and the alignment of the band edges, and our DFT code for the host's permittivities, gap in HSE06 and competing phases, with our own scripts for the search, the relaxations and the size correction", "known_error": "As it's run here, against 10 measured levels of interstitials (all in Si or Ge), this method was 0.08 eV off on average, or 7% of the gap (18% at worst), where guessing mid-gap is 27% off. Any that it didn't find in the gap (2) count as at its edge. That passed our mark. As it's run here, against 33 measured levels of 4d and 5d metals on a site (21 in Si or Ge), this method was 0.18 eV off on average, or 14% of the gap (35% at worst), and mostly too high, where guessing mid-gap is 26% off. Any that it didn't find in the gap (5) count as at its edge. That passed our mark. The tests of the method as it's run here weren't blind: the calculation, and our rules for which values count, were refined after results on those cases had been seen, though nothing was fitted to them. Formation energies were checked only for 8 interstitial 3d metals in Si, and were 0.43 eV (16%) from measured ones on average, and mostly too low.", "formation_energies": "They are VASP's, all lowered by 0.10 eV, which is our DFT code's difference from it on single points at a charge of +1, each with its own elements. That is because VASP's PAW files here are lighter."}, "values": {"host_band_gap_in_HSE06_eV": 2.11, "stable_charges": [4, 3, 2, 1, 0], "transition_levels": [{"charges": "+4/+3", "above_valence_band_eV": 0.14, "below_conduction_band_eV": 1.97}, {"charges": "+3/+2", "above_valence_band_eV": 0.27, "below_conduction_band_eV": 1.84}, {"charges": "+2/+1", "above_valence_band_eV": 0.99, "below_conduction_band_eV": 1.11}, {"charges": "+1/0", "above_valence_band_eV": 1.88, "below_conduction_band_eV": 0.23}], "formation_energy_with_fermi_level_at_valence_band_top_eV": {"+4": 0.51, "+3": 0.65, "+2": 0.92, "+1": 1.91, "0": 3.79, "-1": 6.77}, "formation_energy_with_fermi_level_in_mid_gap_eV": 2.96, "growth_for_these_energies": {"favours_the_defect": "most", "chemical_potentials_from_elements_at_0_K_eV": {"Ru": 0.0}, "in_equilibrium_with": ["elemental Ru"]}, "unpaired_electrons": {"+4": 0, "+3": 5, "+2": 4, "+1": 3, "0": 2}, "capture_of_a_carrier": {"charge_before": 2, "captures": "electron", "zero_phonon_line_eV": 1.11, "relaxation_energy_eV": 0.36, "mean_phonon_energy_meV": 25, "huang_rhys_factor": 14.5, "classical_barrier_to_nonradiative_capture_eV": 0.38, "emission_peak_if_radiative_eV": 0.75, "emission_width_at_300_K_eV": 0.34}}, "bader_charges": {"method": "Bader's partition of r²SCAN's density in our DFT code, on VASP's structures and spins, in units of e. They are usually much smaller than formal charges.", "by_the_cell's_charge": {"+4": {"guest": 0.86, "nearest_neighbours": [{"element": "S", "count": 4, "mean_charge": -0.69, "in_the_perfect_crystal": -0.94}]}, "+3": {"guest": 0.87, "nearest_neighbours": [{"element": "S", "count": 4, "mean_charge": -0.84, "in_the_perfect_crystal": -0.94}]}, "+2": {"guest": 0.67, "nearest_neighbours": [{"element": "Cd", "count": 1, "mean_charge": 0.93, "in_the_perfect_crystal": 0.94}, {"element": "S", "count": 4, "mean_charge": -0.9, "in_the_perfect_crystal": -0.94}]}, "+1": {"guest": 0.41, "nearest_neighbours": [{"element": "Cd", "count": 3, "mean_charge": 0.92, "in_the_perfect_crystal": 0.94}, {"element": "S", "count": 4, "mean_charge": -0.94, "in_the_perfect_crystal": -0.94}]}, "0": {"guest": 0.16, "nearest_neighbours": [{"element": "Cd", "count": 2, "mean_charge": 0.84, "in_the_perfect_crystal": 0.94}, {"element": "S", "count": 3, "mean_charge": -0.93, "in_the_perfect_crystal": -0.94}]}}}, "second_code": {"method": "Our DFT code repeated the stable states in r²SCAN as single points on VASP's structures and spins, with its own PAW files and its own energies of the elements. It then searched each for a lower electronic state, with the spin free and the atoms held. The structures, the band edges, any change in a larger supercell and any hydrogen-like estimate are taken from the first calculation, so those aren't checked.", "levels_above_valence_band": {"(+4/+3)": {"VASP_eV": 0.14, "dft_eV": 0.16, "difference_as_percent_of_the_gap": 1.0}, "(+3/+2)": {"VASP_eV": 0.27, "dft_eV": 0.25, "difference_as_percent_of_the_gap": -0.7}, "(+2/+1)": {"VASP_eV": 0.99, "dft_eV": 0.99, "difference_as_percent_of_the_gap": -0.4}, "(+1/0)": {"VASP_eV": 1.88, "dft_eV": 1.87, "difference_as_percent_of_the_gap": -0.1}}, "formation_energy_from_the_elements_in_mid_gap": {"VASP_eV": 3.06, "dft_eV": 2.96, "difference_as_percent": -3.3}, "search_by_charge": {"+4": "It found no state more than 0.05 eV lower.", "+3": "It found no state more than 0.05 eV lower.", "+2": "It found no state more than 0.05 eV lower.", "+1": "It found no state more than 0.05 eV lower.", "0": "It found no state more than 0.05 eV lower."}}}, "HSE06": {"method": {"name": "HSE06 supercell at one k-point, with the atoms relaxed from where r²SCAN left them after a search in PBEsol, and also from where the other hybrid did, and from the structures that were supplied afterwards, and corrected for its size, with r²SCAN's changes of energy in a larger supercell of 128 atoms", "program": "Our DFT code, after the semilocal runs in VASP 6.6.1, with our own scripts for the search, the relaxations and the size correction", "known_error": "As it's run here, against 9 measured levels of interstitials (all in Si or Ge), this method was 0.13 eV off on average, or 12% of the gap (28% at worst), where guessing mid-gap is 26% off. Any that it didn't find in the gap (2) count as at its edge. That missed our pass mark, since it lacked over a fifth of the levels. It gave no value for 1 more. As it's run here, against 33 measured levels of 4d and 5d metals on a site (21 in Si or Ge), this method was 0.12 eV off on average, or 10% of the gap (32% at worst), and mostly too high, where guessing mid-gap is 26% off. Any that it didn't find in the gap (6) count as at its edge. That passed our mark. The tests of the method as it's run here weren't blind: the calculation, and our rules for which values count, were refined after results on those cases had been seen, though nothing was fitted to them."}, "values": {"host_band_gap_eV": 2.11, "stable_charges": [3, 2, 1, 0], "transition_levels": [{"charges": "+3/+2", "above_valence_band_eV": 0.08, "below_conduction_band_eV": 2.03}, {"charges": "+2/+1", "above_valence_band_eV": 0.97, "below_conduction_band_eV": 1.14}, {"charges": "+1/0", "above_valence_band_eV": 2.04, "below_conduction_band_eV": 0.07}], "capture_of_a_carrier": {"charge_before": 2, "captures": "electron", "zero_phonon_line_eV": 1.14, "relaxation_energy_eV": 0.41, "mean_phonon_energy_meV": 29, "huang_rhys_factor": 14.0, "classical_barrier_to_nonradiative_capture_eV": 0.33, "emission_peak_if_radiative_eV": 0.73, "emission_width_at_300_K_eV": 0.36}}}, "DD-RSH-CAM": {"method": {"name": "DD-RSH-CAM supercell at one k-point, with the atoms relaxed from where r²SCAN left them after a search in PBEsol, and also from where the other hybrid did, and from the structures that were supplied afterwards, and corrected for its size, with r²SCAN's changes of energy in a larger supercell of 128 atoms", "program": "Our DFT code, after the semilocal runs in VASP 6.6.1, with our own scripts for the search, the relaxations and the size correction", "known_error": "As it's run here, against 9 measured levels of interstitials (all in Si or Ge), this method was 0.23 eV off on average, or 20% of the gap (54% at worst), and mostly too high, where guessing mid-gap is 26% off. Any that it didn't find in the gap (2) count as at its edge. That missed our pass mark, since it lacked over a fifth of the levels. It gave no value for 1 more. As it's run here, against 31 measured levels of 4d and 5d metals on a site (21 in Si or Ge), this method was 0.17 eV off on average, or 13% of the gap (32% at worst), and mostly too high, where guessing mid-gap is 25% off. Any that it didn't find in the gap (6) count as at its edge. That passed our mark. It gave no value for 2 more. The tests of the method as it's run here weren't blind: the calculation, and our rules for which values count, were refined after results on those cases had been seen, though nothing was fitted to them."}, "values": {"host_band_gap_eV": 2.68, "stable_charges": [3, 2, 1, 0], "further_charges_may_be_stable": true, "transition_levels": [{"charges": "+3/+2", "above_valence_band_eV": 0.35, "below_conduction_band_eV": 2.33}, {"charges": "+2/+1", "above_valence_band_eV": 1.32, "below_conduction_band_eV": 1.36}, {"charges": "+1/0", "above_valence_band_eV": null, "below_conduction_band_eV": null}]}}}, "formation_energy_from_the_elements_in_mid_gap": {"about": "The guest comes from its element at 0 K, and any atom that it replaces returns to its own, so no compound limits their chemical potentials. The Fermi level is in the middle of HSE06's gap, and each method has its own lowest charge there. The elements have r²SCAN's structures and magnetic orders in each method, but for weak moments and moves worth under 0.05 eV, and any change that r²SCAN found in a larger supercell is added in each, unless the notes on HSE06 say otherwise. Unless it's noted otherwise, the r²SCAN and rev-vdW-DF2 values are VASP's, shifted by our DFT code's difference from it on single points in r²SCAN. The HSE06 value comes from the same code and supercells as its levels, with no dispersion forces. The rev-vdW-DF2 value comes from single points in VASP on r²SCAN's structures and spins, at each charge within 0.5 eV of the lowest in r²SCAN. HSE06's and rev-vdW-DF2's formation energies haven't been checked against measurements. HSE06's value rests on elemental Ru, and a hybrid is poorly suited to a metal with partly filled d bands.", "r²SCAN": {"program": "VASP, shifted towards our DFT code", "charge": 1, "energy_eV": 2.96}, "HSE06": {"program": "our DFT code", "charge": 1, "energy_eV": 2.46, "by_charge_with_fermi_level_at_valence_band_top_eV": {"+3": 0.36, "+2": 0.44, "+1": 1.41, "0": 3.44}}, "rev-vdW-DF2": {"program": "VASP, shifted towards our DFT code", "charge": 1, "energy_eV": 3.54}, "agreement": {"on_the_sign": "they agree", "spread_eV": 1.08, "spread_as_percent_of_the_mean_size": 36}}, "explaining_quantities": {"about": "These are for the first supercell, and the charges that came out stable, except those whose energy is only an estimate. Each functional relaxes from the last one's structure, and stops once it's predicted to gain under 8 meV more (16 in r²SCAN, after its first step), so distances may be a few hundredths of an Å off its own minimum, or still the last one's. One k-point can split bonds that should be equal, by as much as 6% for a soft centre in a narrow gap, and so a splitting of that size doesn't show a real distortion. A guest's move off its site may be false too. Orbitals are Kohn–Sham ones at the supercell's one k-point, which misses the band edges, and count from that functional's own valence-band top with no correction for the cell's charge, so they aren't transition levels. The nearest atoms needn't all be bonded.", "host_band_edges_on_r²SCAN's_structure_with_the_mean_potentials_aligned": {"r²SCAN": {"valence_band_top_eV": 0.0, "conduction_band_bottom_eV": 1.53}, "HSE06": {"valence_band_top_eV": -0.39, "conduction_band_bottom_eV": 1.72}}, "host_static_permittivity_in_r²SCAN_principal_values": [9.1, 9.1, 9.1], "r²SCAN": {"moments_and_shares": "within VASP's atomic spheres", "by_charge": {"+4": {"no_atom_moved_in_this_functional": true, "nearest_atoms_Å": {"S": [2.24, 2.24, 2.27, 2.27]}, "largest_move_of_a_host_atom_Å": 3.0, "the_cell's_moment_μB": 0, "highest_filled_orbital": {"eV": 0.02, "percent_on_the_guest": 53}, "lowest_empty_orbital": {"eV": 1.12, "percent_on_the_guest": 63}}, "+3": {"nearest_atoms_Å": {"S": [2.42, 2.42, 2.44, 2.44]}, "largest_move_of_a_host_atom_Å": 0.26, "the_cell's_moment_μB": 5, "moment_on_the_guest_μB": 3.12, "highest_filled_orbital": {"eV": -0.11, "percent_on_the_guest": 10}, "lowest_empty_orbital": {"eV": 0.66, "percent_on_the_guest": 77}}, "+2": {"nearest_atoms_Å": {"S": [2.42, 2.44, 2.54, 2.58], "Cd": [2.94]}, "largest_move_of_a_host_atom_Å": 0.21, "the_cell's_moment_μB": 4, "moment_on_the_guest_μB": 2.77, "highest_filled_orbital": {"eV": 0.57, "percent_on_the_guest": 77}, "lowest_empty_orbital": {"eV": 1.12, "percent_on_the_guest": 81}}, "+1": {"nearest_atoms_Å": {"S": [2.51, 2.52, 2.52, 2.72], "Cd": [2.86, 2.86, 2.9]}, "largest_move_of_a_host_atom_Å": 0.17, "the_cell's_moment_μB": 3, "moment_on_the_guest_μB": 2.29, "highest_filled_orbital": {"eV": 1.02, "percent_on_the_guest": 78}, "lowest_empty_orbital": {"eV": 2.05, "percent_on_the_guest": 55}}, "0": {"nearest_atoms_Å": {"S": [2.29, 2.52, 2.64], "Cd": [2.63, 2.69]}, "largest_move_of_a_host_atom_Å": 0.35, "the_cell's_moment_μB": 2, "moment_on_the_guest_μB": 1.69, "highest_filled_orbital": {"eV": 1.53, "percent_on_the_guest": 78}, "lowest_empty_orbital": {"eV": 2.46, "percent_on_the_guest": 24}}}}, "HSE06": {"moments_and_shares": "Hirshfeld's and Voronoi's, in our DFT code", "by_charge": {"+3": {"nearest_atoms_Å": {"S": [2.39, 2.39, 2.4, 2.4]}, "largest_move_of_a_host_atom_Å": 0.26, "the_cell's_moment_μB": 5, "moment_on_the_guest_μB": 3.15, "highest_filled_orbital": {"eV": -0.15, "percent_on_the_guest": 5}, "lowest_empty_orbital": {"eV": 1.47, "percent_on_the_guest": 64}}, "+2": {"nearest_atoms_Å": {"S": [2.4, 2.42, 2.53, 2.55], "Cd": [2.97]}, "largest_move_of_a_host_atom_Å": 0.22, "the_cell's_moment_μB": 4, "moment_on_the_guest_μB": 2.81, "highest_filled_orbital": {"eV": 0.21, "percent_on_the_guest": 54}, "lowest_empty_orbital": {"eV": 2.09, "percent_on_the_guest": 67}}, "+1": {"nearest_atoms_Å": {"S": [2.5, 2.51, 2.51, 2.7], "Cd": [2.89, 2.89, 2.92]}, "largest_move_of_a_host_atom_Å": 0.15, "the_cell's_moment_μB": 3, "moment_on_the_guest_μB": 2.32, "highest_filled_orbital": {"eV": 0.8, "percent_on_the_guest": 62}, "lowest_empty_orbital": {"eV": 2.81, "percent_on_the_guest": 16}}, "0": {"nearest_atoms_Å": {"S": [2.26, 2.53, 2.65], "Cd": [2.63, 2.7]}, "largest_move_of_a_host_atom_Å": 0.31, "the_cell's_moment_μB": 2, "moment_on_the_guest_μB": 1.67, "highest_filled_orbital": {"eV": 1.43, "percent_on_the_guest": 60}, "lowest_empty_orbital": {"eV": 3.08, "percent_on_the_guest": 3}}}}, "DD-RSH-CAM": {"moments_and_shares": "Hirshfeld's and Voronoi's, in our DFT code", "by_charge": {"+3": {"nearest_atoms_Å": {"S": [2.4, 2.41, 2.41, 2.41]}, "largest_move_of_a_host_atom_Å": 0.27, "the_cell's_moment_μB": 5, "moment_on_the_guest_μB": 3.37, "highest_filled_orbital": {"eV": -0.2, "percent_on_the_guest": 1}, "lowest_empty_orbital": {"eV": 2.33, "percent_on_the_guest": 65}}, "+2": {"nearest_atoms_Å": {"S": [2.41, 2.43, 2.53, 2.55], "Cd": [3.0]}, "largest_move_of_a_host_atom_Å": 0.24, "the_cell's_moment_μB": 4, "moment_on_the_guest_μB": 3.0, "highest_filled_orbital": {"eV": -0.01, "percent_on_the_guest": 43}, "lowest_empty_orbital": {"eV": 3.01, "percent_on_the_guest": 56}}, "+1": {"nearest_atoms_Å": {"S": [2.56, 2.56, 2.56, 2.57], "Cd": [3.03, 3.03, 3.03, 3.09, 3.09, 3.1]}, "largest_move_of_a_host_atom_Å": 0.14, "the_cell's_moment_μB": 3, "moment_on_the_guest_μB": 2.45, "highest_filled_orbital": {"eV": 0.67, "percent_on_the_guest": 60}, "lowest_empty_orbital": {"eV": 3.52, "percent_on_the_guest": 3}}}}}, "structure": {"host": {"relaxed_in": "r²SCAN", "relaxed_by": "our DFT code", "cell": {"a": 5.878}, "sites": [["Cd", "4a", 0, 0, 0], ["S", "4c", 0.25, 0.25, 0.25]], "starting_structure": "a measured one from the Crystallography Open Database"}, "defect_in_r²SCAN": {"supercell_vectors_Å": [[-8.816, 0.0, 8.816], [0.0, 8.816, 8.816], [-8.816, 8.816, 0.0]], "the_16_nearest_atoms_from_the_guest_by_charge_Å": {"+4": [["S", 1.34, -1.19, -1.35], ["S", -1.35, -1.19, 1.34], ["S", -1.27, 1.4, -1.26], ["S", 1.27, 1.41, 1.26], ["Cd", -0.03, 3.22, 0.01], ["Cd", 2.93, -2.75, 0.06], ["Cd", -0.08, -2.75, -2.94], ["Cd", 0.05, -2.76, 2.94], ["Cd", -2.95, -2.76, -0.06], ["Cd", -2.96, 0.2, 2.96], ["Cd", 2.96, 0.19, -2.97], ["Cd", 3.01, 0.14, 3.03], ["Cd", -3.05, 0.13, -3.03], ["Cd", 3.2, 3.24, -0.15], ["Cd", 0.16, 3.27, -3.23], ["Cd", -0.18, 3.29, 3.24]], "+3": [["S", 1.4, -1.39, 1.4], ["S", -1.4, -1.39, -1.4], ["S", 1.4, 1.42, -1.41], ["S", -1.41, 1.42, 1.4], ["Cd", -0.01, -3.18, 0.0], ["Cd", 3.19, 0.03, -0.01], ["Cd", 0.01, 0.03, -3.19], ["Cd", -0.02, 0.03, 3.19], ["Cd", -3.19, 0.03, 0.01], ["Cd", 0.0, 3.2, 0.0], ["S", 1.5, -4.42, -1.5], ["S", 4.43, -1.5, -1.5], ["S", 1.5, -1.5, -4.43], ["S", -1.5, -1.5, 4.43], ["S", -4.43, -1.5, 1.5], ["S", -1.5, -4.43, 1.51]], "+2": [["S", -1.25, 1.49, 1.43], ["S", -1.23, -1.48, -1.51], ["S", 1.63, -1.41, 1.34], ["S", 1.63, 1.39, -1.44], ["Cd", -2.94, 0.01, -0.04], ["Cd", 0.22, 0.0, 3.07], ["Cd", 0.23, -3.14, -0.05], ["Cd", 0.23, 3.14, -0.06], ["Cd", 0.24, 0.01, -3.16], ["Cd", 3.34, 0.0, -0.06], ["S", -4.22, -1.5, 1.45], ["S", -4.23, 1.49, -1.55], ["S", -1.28, -1.5, 4.37], ["S", -1.28, -4.44, 1.44], ["S", -1.29, 4.41, -1.54], ["S", -1.28, 1.47, -4.47]], "+1": [["S", -1.27, 1.75, 1.27], ["S", 1.77, -1.29, 1.24], ["S", -1.24, -1.3, -1.77], ["S", 1.59, 1.54, -1.58], ["Cd", -2.85, 0.2, -0.21], ["Cd", 0.22, 0.21, 2.85], ["Cd", 0.23, -2.88, -0.23], ["Cd", 0.21, 3.27, -0.2], ["Cd", 0.22, 0.18, -3.31], ["Cd", 3.32, 0.18, -0.21], ["S", -4.18, -1.31, 1.26], ["S", -1.25, -1.31, 4.19], ["S", -1.25, -4.23, 1.26], ["Cd", -2.72, -2.77, 2.73], ["S", -4.2, 1.66, -1.71], ["S", 1.71, 1.66, 4.21]], "0": [["S", -1.17, -0.96, -1.72], ["S", 1.93, -0.75, 1.44], ["Cd", 0.37, -2.61, -0.02], ["S", -0.87, 2.01, 1.47], ["Cd", -2.65, 0.5, 0.06], ["Cd", 0.56, 0.61, -2.79], ["Cd", 0.48, 0.55, 3.1], ["S", 2.08, 2.18, -1.46], ["Cd", 3.49, 0.65, 0.0], ["Cd", 0.54, 3.57, 0.04], ["S", -1.03, -3.96, 1.56], ["S", -4.01, -0.96, 1.58], ["Cd", -2.45, -2.39, 2.97], ["S", 1.95, -3.89, -1.46], ["S", -3.95, 2.03, -1.42], ["S", -1.0, -0.94, 4.47]]}}}, "notes": {"on all the methods": ["Charges from +4 to −2 were calculated, in a supercell of 54 atoms whose images lie 12.5 Å apart. There, at one mean-value k-point, away from Γ, VASP relaxed 109 defect structures with PBEsol, and then, with r²SCAN, the best at each charge that the defect held. A relaxation stops, often at its first step in the second functional, once it is predicted to gain under 4 meV more in the first or 8 meV in the second (16 after its first step), and that gain is counted. One that runs out of steps may have up to 50 meV left. The size correction (after Kumagai and Oba) uses a static permittivity of 9.1. Of the structures in PBEsol, 60 began from random places, at charges of +4, +3, +2, +1 and 0, and one of these came to no usable end. Where PBEsol left other forms near the best there, the lowest few were relaxed in r²SCAN too. Last, twelve in PBEsol began from the best structure of a nearby charge. That stage found no clearly lower state that is counted. Since the first supercell's size can decide between close structures, one more of them, at a charge of +2, was relaxed in r²SCAN in a larger one too. No clearly lower state came of that. After all that, one more structure was supplied, since other runs of ours suggested a lower state or a further stable charge. At +4 there was one that we had reached by relaxations, at this charge or others, from a starting structure with the guest in a host atom's place and that atom beside it. That one was relaxed in r²SCAN in the first supercell and, if it was sound there, in the larger one, which decides. That lowered r²SCAN's own state by 0.24 eV at +4. Each form that we had reached so was also tried in PBEsol at any nearby charge where it seemed promising, and only the best were supplied. Its best at −2 was so far from stable in PBEsol that it was taken no further.", "But for what was supplied, only its likeliest places and some random ones were calculated, so a lower one may have been missed.", "A guest that takes a host atom's site, and leaves that atom between the others, can count as this defect too, but the search often misses such forms. The values aren't compared with those of the two as separate defects, which may cost less.", "Only the nearest neighbours are listed, so longer bonds may be left out.", "Every value leaves out spin–orbit coupling, which in r²SCAN narrows the host's gap by 0.02 eV (1%).", "The host was relaxed with its symmetry kept. On a coarser k-mesh that both codes took, VASP's gap with the supercell's PAW files differs from our DFT code's in HSE06 by −0.006 eV (−0.3%), and in DD-RSH-CAM by +0.008 eV (+0.3%).", "DD-RSH-CAM's share of exact exchange comes from the electronic permittivity in r²SCAN, and wasn't made self-consistent. Fitted to the screening in the random-phase approximation on r²SCAN's bands, its inverse range is 1.23 Å⁻¹.", "The search can still miss a lower structure. In 91 settled defects of a random sample, twelve further random starting structures at each charge that they held lowered the least energy at some Fermi level by over 0.1 eV in 11, in r²SCAN's first supercell. The median of those falls was 0.4 eV (17% of the gap), and the largest 1.9 eV. Counting unstable charges too, 27 of 424 states fell by over 0.1 eV. This record's values include no such further random structures.", "To scale any error here, 0.1 eV is 4.7% of this crystal's gap in HSE06. The tests and other runs of ours that the methods' notes cite mostly used earlier builds of the programs."], "on r²SCAN": ["Aligned by the mean electrostatic potential, HSE06's valence-band top lies 0.39 eV below r²SCAN's, and its conduction-band bottom 0.19 eV above r²SCAN's, whose gap is 1.53 eV with the supercell's settings. Unless it is said below, a deep level stays put while those edges move, so its depth changes by that edge's shift.", "With r²SCAN, VASP also relaxed the states that are stable or nearly so in a larger supercell, of 128 atoms whose images lie 16.6 Å apart, and corrected them likewise. That changed their energies by +0.03 eV at +4, −0.11 eV at +3, −0.04 eV at +2, −0.01 eV at +1 and −0.01 eV at 0. The results include those changes, while the structures and the relaxation that follows a capture are the first cell's. Any other charge takes the change of the nearest one that was repeated. Counting from the valence-band top, the first cell alone gave (+4/+2) at 0.24 eV; (+2/+1) at 0.96 eV; (+1/0) at 1.88 eV. A still larger cell might move (+4/+3) by up to as much again, either way.", "At a charge of +2, with four unpaired electrons and 80% of the atoms' spin on one Ru, it has 4 S at 2.42 to 2.58 Å and 1 Cd at 2.94 Å. At a charge of +1, with three unpaired electrons and 87% of the atoms' spin on one Ru, it has 4 S at 2.51 to 2.72 Å and 3 Cd at 2.86 to 2.90 Å. At a charge of +3, with five unpaired electrons and 74% of the atoms' spin on one Ru, it has 4 S at 2.43 Å. At a charge of +4, it has 4 S at 2.24 to 2.27 Å, and one Cd atom has moved 3.0 Å away from it. At a charge of 0, with two unpaired electrons and 90% of the atoms' spin on one Ru, it has 3 S at 2.29 to 2.64 Å and 2 Cd at 2.63 to 2.69 Å.", "At a charge of +2 the defect can capture an electron from the conduction-band bottom, which frees 1.11 eV. The atoms then move, by 3.7 amu^½ Å in mass-weighted distance, and give 0.36 eV to phonons, so the emission peaks at 0.75 eV. Of that relaxation, 0.12 eV is the correction for the cell's size, mostly for the ions' polarisation beyond it. The motion and its forces are only those within the cell. By the forces that set off that motion, the phonons' mean energy is 25 meV, and so the Huang–Rhys factor is 14. That makes the band 0.23 eV wide at half its height in the cold, and 0.34 eV at 300 K. The two states' parabolas cross 0.38 eV up, which is the classical barrier to capture without light. Any error in HSE06's gap passes into these energies. Stiff modes rule the phonons' mean energy, so the Huang–Rhys factor is a lower bound. This isn't the light of a transition within Ru's own d or f shells, which wasn't calculated. In our tests of an earlier version of this method in GaN, emission peaks were 0.15 to 0.9 eV too low, or 4 to 26% of its gap.", "Where Ru has a partly filled d or f shell, its levels are less sure, since r²SCAN misplaces such a shell. That near the valence-band top, and at so high a charge, (+4/+3) and (+3/+2) may not lie in the gap at all, given the error of the correction for the cell's size.", "The size correction reaches 3.2 eV in the first supercell, so the energy at a charge of +4 and +3 is less sure. The level (+4/+3) lies inside r²SCAN's own valence band, and would leave the gap if it moved with that edge to HSE06's. The level (+3/+2) lies inside r²SCAN's own valence band, and would leave the gap if it moved with that edge to HSE06's. The charge +3 is stable by only 0.07 eV, which is within this method's error, so it may not be stable at all.", "The chemical potentials rest on energies at 0 K in r²SCAN, by our DFT code, of the elements, the host and any competing phases, each relaxed within its symmetry and searched for lower magnetic states in small cells. Those phases were picked from lists of known and predicted crystals by earlier calculations and learned potentials' estimates, so one may have been missed. Unmeasured cells that seem to be only the host with a little of the guest weren't counted.", "At a charge of +4 it has in effect taken one Cd's site in the first supercell, so the atom without a site is the host's."], "on HSE06": ["Our DFT code then relaxed the perfect cell and 14 of the defect's structures in HSE06, on the same lattice. The perfect cell's atoms hardly moved. The valence-band top is the perfect cell's highest level, moved by HSE06's step from its k-point to the true top, and the gap of 2.1 eV is HSE06's by our DFT code.", "At each structure's end our DFT code searched for a lower electronic state, with the net spin free. The atoms were held in that search, so it can miss a state that is lower only once they have moved. For the states that count it found none more than 0.03 eV lower.", "At a charge of +1 the defect was also relaxed from the structure and spin that it has in DD-RSH-CAM, which gave no clearly lower state that it holds tightly. At a charge of 0 the defect was also relaxed from the structure and spin that it has in DD-RSH-CAM, which gave no clearly lower state that it holds tightly. Last, this hybrid relaxed the defect straight from each supplied structure. At +4 that gave no clearly lower state that is counted.", "With r²SCAN, VASP also relaxed the states that are stable or nearly so in a larger supercell, of 128 atoms whose images lie 16.6 Å apart, and corrected them likewise. That changed their energies by +0.03 eV at +4, −0.11 eV at +3, −0.04 eV at +2, −0.01 eV at +1 and −0.01 eV at 0. HSE06 wasn't run in that cell, and its energies at those charges are given the same changes. A still larger cell might move a level by up to as much again, either way. Any other charge takes the change of the nearest one that was repeated. But the hybrid's state takes −0.31 eV at +4 instead, which is r²SCAN's change for another of its structures or spins.", "As the Fermi level rises through the gap, the defect's charge goes from +3 to +2, then +1, then 0. (+3/+2) lies 0.08 eV above the valence-band top and 2.03 eV below the conduction-band bottom. (+2/+1) lies 0.97 eV above the valence-band top and 1.14 eV below the conduction-band bottom. (+1/0) lies 2.04 eV above the valence-band top and 0.07 eV below the conduction-band bottom. No negative state was found to be stable in the gap.", "Counting from the valence-band top, the study from r²SCAN's energies, in the same gap, has (+4/+3) at 0.14 eV; (+3/+2) at 0.27 eV; (+2/+1) at 0.99 eV; (+1/0) at 1.88 eV.", "At a charge of +2, with four unpaired electrons and 70% of the atoms' spin on one Ru, it has 4 S at 2.40 to 2.55 Å. At a charge of +3, with five unpaired electrons and 63% of the atoms' spin on one Ru, it has 4 S at 2.40 Å. At a charge of +1, with three unpaired electrons and 77% of the atoms' spin on one Ru, it has 4 S at 2.50 to 2.70 Å and 3 Cd at 2.90 Å. At a charge of 0, with two unpaired electrons and 82% of the atoms' spin on one Ru, it has 3 S at 2.26 to 2.65 Å and 2 Cd at 2.63 to 2.70 Å.", "The defect's own relaxation in HSE06 gained 0.02 eV at +4, 0.01 eV at +3, 0.01 eV at +2, 0.02 eV at +1, 0.02 eV at 0 and 0.03 eV at −1.", "At a charge of +2 the defect can capture an electron from the conduction-band bottom, which frees 1.14 eV. The atoms then move, by 3.6 amu^½ Å in mass-weighted distance, and give 0.41 eV to phonons, so the emission peaks at 0.73 eV. Of that relaxation, 0.12 eV is the correction for the cell's size, mostly for the ions' polarisation beyond it. The motion and its forces are only those within the cell. By the forces that set off that motion, the phonons' mean energy is 29 meV, and so the Huang–Rhys factor is 14. That makes the band 0.26 eV wide at half its height in the cold, and 0.36 eV at 300 K. The two states' parabolas cross 0.33 eV up, which is the classical barrier to capture without light. Any error in HSE06's gap passes into these energies. Stiff modes rule the phonons' mean energy, so the Huang–Rhys factor is a lower bound. This isn't the light of a transition within Ru's own d or f shells, which wasn't calculated. This hybrid's light, as it's calculated here, wasn't checked against measurement.", "Where Ru has a partly filled d or f shell, its levels are less sure, since its starting structures and spins come mostly from semilocal functionals, and a hybrid too can misplace such a shell. That near the valence-band top, and at so high a charge, (+3/+2) may not lie in the gap at all, given the error of the correction for the cell's size.", "The search can miss holes that are trapped on separate anions, and the hybrid was given a further start for them only where its notes say so, on one choice of atoms. So a state with several holes may lie lower than any here, by some tenths of an eV or more, which would move or add levels on the valence band's side."], "on DD-RSH-CAM": ["Our DFT code then relaxed the perfect cell and 14 of the defect's structures in DD-RSH-CAM, on the same lattice. The perfect cell's atoms hardly moved. The valence-band top is the perfect cell's highest level, moved by DD-RSH-CAM's step from its k-point to the true top, and the gap of 2.7 eV is DD-RSH-CAM's by our DFT code. DD-RSH-CAM's share of exact exchange falls from 100% at short range to 18% at long range, which is the inverse of the crystal's electronic permittivity, and is half way between at 0.4 Å.", "At each structure's end our DFT code searched for a lower electronic state, with the net spin free. The atoms were held in that search, so it can miss a state that is lower only once they have moved. For the states that count it found none more than 0.03 eV lower.", "At a charge of +1 the defect was also relaxed from the structure and spin that it has in HSE06, which gave no clearly lower state that it holds tightly. At a charge of 0 the defect was also relaxed from the structure and spin that it has in HSE06, which gave no clearly lower state that it holds tightly. Last, this hybrid relaxed the defect straight from each supplied structure. At +4 that gave the state that counts, whose gain on relaxing is from there.", "With r²SCAN, VASP also relaxed the states that are stable or nearly so in a larger supercell, of 128 atoms whose images lie 16.6 Å apart, and corrected them likewise. That changed their energies by +0.03 eV at +4, −0.11 eV at +3, −0.04 eV at +2, −0.01 eV at +1 and −0.01 eV at 0. DD-RSH-CAM wasn't run in that cell, and its energies at those charges are given the same changes. A still larger cell might move a level by up to as much again, either way. Any other charge takes the change of the nearest one that was repeated.", "It isn't known whether the defect can turn negative.", "Counting from the valence-band top, the study from r²SCAN's energies, in HSE06's gap of 2.1 eV, has (+4/+3) at 0.14 eV; (+3/+2) at 0.27 eV; (+2/+1) at 0.99 eV; (+1/0) at 1.88 eV. That puts (+4/+3) 1.97 eV, (+3/+2) 1.84 eV, (+2/+1) 1.11 eV and (+1/0) 0.23 eV below HSE06's conduction-band bottom.", "At a charge of +2, with four unpaired electrons and 75% of the atoms' spin on one Ru, it has 4 S at 2.41 to 2.55 Å. At a charge of +3, with five unpaired electrons and 67% of the atoms' spin on one Ru, it has 4 S at 2.41 Å. At a charge of +1, with three unpaired electrons and 82% of the atoms' spin on one Ru, it has 4 S at 2.56 Å and 6 Cd at 3.03 to 3.10 Å.", "At a charge of +4 it can rearrange, but the best such structure that was found misses being stable by 0.30 eV where it comes nearest: it has 4 S at 2.22 to 2.25 Å, and one Cd atom has moved 3.0 Å away from it.", "The defect's own relaxation in DD-RSH-CAM gained 0.03 eV at +4, 0.02 eV at +3, 0.02 eV at +2, 0.07 eV at +1, 0.06 eV at 0 and 0.26 eV at −1.", "The atoms then move, by 3.4 amu^½ Å in mass-weighted distance, and give 0.47 eV to phonons, so the emission peaks at 0.89 eV. Of that relaxation, 0.13 eV is the correction for the cell's size, mostly for the ions' polarisation beyond it. The motion and its forces are only those within the cell. By the forces that set off that motion, the phonons' mean energy is 29 meV, and so the Huang–Rhys factor is 16. That makes the band 0.28 eV wide at half its height in the cold, and 0.39 eV at 300 K. The two states' parabolas cross 0.42 eV up, which is the classical barrier to capture without light. Any error in DD-RSH-CAM's gap passes into these energies. Stiff modes rule the phonons' mean energy, so the Huang–Rhys factor is a lower bound. This isn't the light of a transition within Ru's own d or f shells, which wasn't calculated. This hybrid's light, as it's calculated here, wasn't checked against measurement.", "Where Ru has a partly filled d or f shell, its levels are less sure, since its starting structures and spins come mostly from semilocal functionals, and a hybrid too can misplace such a shell.", "These further numbers aren't settled. By DD-RSH-CAM's own states, at +4, +3, +2, +1, 0 and −1, (+1/0) lies 0.06 eV inside the conduction band.", "The search can miss holes that are trapped on separate anions, and the hybrid was given a further start for them only where its notes say so, on one choice of atoms. So a state with several holes may lie lower than any here, by some tenths of an eV or more, which would move or add levels on the valence band's side."]}, "run_times": ["HSE06 single point, with a search for lower states, in our DFT code, 2 runs (54 to 55 atoms): 304 to 1,462 s each on 8 vCPUs (Intel Xeon).", "HSE06 relaxation, with a search for lower states, in our DFT code, 14 runs (54 to 55 atoms): 259 to 2,404 s each on 8 vCPUs (AMD EPYC, Intel Xeon).", "HSE06 band edges of the host in our DFT code (2 atoms): 31 s on 16 vCPUs (Intel Xeon).", "DD-RSH-CAM single point, with a search for lower states, in our DFT code, 2 runs (54 to 55 atoms): 576 to 2,806 s each on 8 vCPUs (Intel Xeon).", "DD-RSH-CAM relaxation, with a search for lower states, in our DFT code, 15 runs (54 to 55 atoms): 289 to 10,282 s each on 8 vCPUs (Intel Xeon).", "DD-RSH-CAM band edges of the host in our DFT code (2 atoms): 38 s on 16 vCPUs (Intel Xeon).", "HSE06 relaxation, with a search for lower states, in our DFT code (55 atoms): 23 s on one H100.", "DD-RSH-CAM relaxation, with a search for lower states, in our DFT code (55 atoms): 28 s on one H100.", "HSE06 single point of a reference in our DFT code (2 atoms): 35 s on 8 vCPUs (AMD EPYC).", "r²SCAN single point, with a search for lower states, in our DFT code, 6 runs (54 to 55 atoms): 94 to 673 s each on 8 vCPUs (AMD EPYC 9755, Intel Xeon).", "r²SCAN single point of a reference in our DFT code (2 atoms): 6 s on 8 vCPUs (AMD EPYC)."]}